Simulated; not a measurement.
{"formula": "K2PbIn2O6", "space_group": "C2/m", "property": "spin–orbit splittings at the band edges", "method": {"name": "r²SCAN with spin–orbit coupling", "program": "dft", "known_error": "In our tests on 11 semiconductors with no atom heavier than tellurium, r²SCAN's split-off energies were typically 5% under the measured ones (in Carrier and Wei, arXiv:cond-mat/0403409), while its gaps are usually too narrow, and its spin splittings have had only one test against measurement (Sakano et al., arXiv:1205.3005)."}, "notes": ["The bands, and so the gap, were made self-consistent with spin–orbit coupling, with no atom moved.", "The crystal has an inversion, which with time reversal keeps every level twofold, so no band's spins are split.", "Coordinates of k are in the reciprocal axes of the conventional cell.", "The remaining notes are on the crystal's structure and ground state.", "The gap of an oxide of Zn, Cd, In or tetravalent Sn in r²SCAN is often half the real one."], "structure": {"cell": {"a": 5.709, "b": 9.872, "c": 6.564, "beta": 107.15}, "sites": [["K", "4g", 0, 0.169, 0], ["Pb", "2c", 0, 0, 0.5], ["In", "4h", 0, 0.3347, 0.5], ["O", "4i", 0.2693, 0, 0.3219], ["O", "8j", 0.225, 0.1687, 0.6788]], "relaxed_in": "r²SCAN", "starting_structure": "a calculated one from the Alexandria database"}, "values": {"r²SCAN_gap_without_the_coupling_eV": 2.2, "r²SCAN_gap_with_the_coupling_eV": 2.22, "valence_top_at": "zone-boundary point k = (0, 1, 0)", "conduction_bottom_at": "Γ", "valence_spin_splitting_meV": 0, "valence_spin_splitting_coefficient_α_eV_Å": 0, "conduction_spin_splitting_meV": 0, "conduction_spin_splitting_coefficient_α_eV_Å": 0}, "ground_state": {"method": "r²SCAN", "program": "dft", "energy_above_hull_meV_per_atom": 0, "magnetic_order": "none"}, "notes_on_the_results": {"notes": ["Without the coupling, neither edge is a threefold level that lies clear of the other bands, so no split-off energy is given."]}, "run_times": {"this_property": ["r²SCAN+SOC single point with band energies (11 atoms, 60 k-points, with a search for the band edges over many further k-points): 22 s on 16 vCPUs (Intel Xeon)."]}}